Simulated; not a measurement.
{"defect": "interstitial H", "place": "1.5 Å into the orthorhombic HfO₂ from interface 1, orthorhombic HfO₂(100) under amorphous Al₂O₃", "stack": "orthorhombic HfO₂(100) on amorphous Al₂O₃", "series": ["interstitial H in a stack of orthorhombic HfO₂(100) on amorphous Al₂O₃, by its depth at interface 1, orthorhombic HfO₂(100) under amorphous Al₂O₃"], "model": "The clean cell has 285 atoms and is 11.3 × 11.3 Å in the plane. It repeats 13 Å of orthorhombic HfO₂ and 11 Å of amorphous Al₂O₃, with no vacuum. The periodic stack has 13 Å of orthorhombic HfO₂(100), at its own lattice, and 11 Å of amorphous Al₂O₃, with two abrupt interfaces and no hydrogen. The crystal's longest axis is normal to the interfaces, so it is polarised along them, and not across them. The glass was melted and quenched between the crystal's faces, with springs to keep the crystal whole, on the learned potential NEP89, and then annealed on the learned potential PET-MAD, while a restraint kept the layers from polarising along the normal. This one was chosen from 8 that r²SCAN relaxed, by their energies, gaps, built-in fields and odd coordinations. r²SCAN aged it by keeping whichever of 280 local disturbances lowered it, and relaxed its atoms and its period. It is one model of many possible local structures.", "method": "Plane-wave PAW DFT in our DFT code, with waves that fade out about a cutoff of 510 eV and end at 561, the one k-point (¼, ¼, ¼) and 0.01 eV of Gaussian smearing. The meta-GGA r²SCAN and the screened hybrid HSE06 each relaxed all the atoms, at a fixed lattice. The learned potential PET-MAD, which knows no charge, relaxed 74 starts near this site and proposed 28 forms. Rough neutral single points, and then the relaxed states' orbitals, suggested which charges could be stable with the Fermi level between about 0.0 and 6.0 eV on HSE06's scale below. No charge past ±4 was tried, nor past ±2 in a cell that differs from the clean one only by an O atom or an added H. r²SCAN relaxed the likeliest forms, and some that were built by rule, with the charge +1, 0, −1 or −2. In each charge that it held, it also relaxed any new form among the lowest two that another learned potential found from those forms and 32 or more distortions. That search had two rounds, whose starts and forms are counted together, repeats included. The second had more and other distortions, and handed up to twice as many forms to r²SCAN. HSE06 relaxed the lowest of them and further starts, with the charge +1, 0 or −1. Each charge's lowest state was then solved again, in every functional, with a free spin and a search for lower electronic states. A charge counts only if it stays at the defect. Its periodic images are removed by this study's own solution of Komsa and Pasquarello's model, with a Gaussian charge and a fitted dipole between layers of calculated permittivity, lined up at the far atoms. As a check, HSE06 relaxed each state again in a cell of twice the area, without that search. A layer's band edges are calculated apart, in the same functional on a k-mesh, and lined up by the potential at its inner atoms. They are the bulk material's, and lack a thin layer's confinement, though a monolayer's are those of the lone sheet. A crystal's have r²SCAN's shift from spin–orbit coupling, which nothing else has, and a glass's lie in the tails of its bands. No energy has vibrations or temperature.", "known_errors": "Against 10 measured levels of dangling bonds at Si and SiC under SiO₂, HSE06 was 0.58 eV off on average (28% of the gap). That failed our check, as it did no better between like cases than predicting no change. On Si its +1/0 levels were on average 0.31 eV too low (28%), and its 0/−1 levels 0.13 eV too high (12%). On SiC those of a C adatom over a second-layer C, which may not be the measured centre, were 2.01 eV too high (62%). Against 46 measured levels of main-group defects in bulk crystals, placed in the middle of such stacks' channels, HSE06 gave a value for 43, and was 0.13 eV off on average (7% of the gap). That missed our marks, but beat predicting no change between like cases. Against 24 measured levels of transition metals placed likewise, HSE06 was 0.18 eV off on average (13% of the gap). That passed our check. Against 9 measured levels in insulators, which are less surely assigned, HSE06 gave a value for 7, and was 0.54 eV off on average (8% of the insulator's calculated gap), mostly too low. That missed our marks, but beat predicting no change between like cases. Against 36 measured valence offsets at insulators, HSE06 was 0.73 eV off on average (36% of their size), mostly too low. That missed our marks, but beat predicting no change between like cases. HSE06's isotropic hyperfine couplings were a median of 22% from 9 measured ones. That missed our marks, but beat predicting no change between like cases. This stack's HSE06 barrier for electrons from orthorhombic HfO₂ into amorphous Al₂O₃, as a mean over its interfaces, is 0.45 eV (164%) under the difference of their measured barriers on Si, and has the opposite sign, so which side's band edge is the higher is probably wrong here. A 4×4 k-mesh moved r²SCAN's formation energies of seven defects by up to 0.03 eV (about 1%) in a stack on Si that is 12 Å wide, and a Si vacancy's by 0.18 eV (about 5%) in one of 11 Å. The search for forms had one round unless the method says two, and it can miss a lower one, above all in a glass. After one round, a harder search put some charge over 0.1 eV lower in r²SCAN in 18 of 70 random defects, by 0.55 eV on average (19% of those formation energies) and up to 1.3. After two, a third round did so in 8 of 50 others, by 0.47 eV on average (23% of those formation energies) and up to 1.0. A state with fewer than two unpaired electrons had our DFT code's light search for lower electronic states, and its standard one lowered none of 180 such states. In 139 defects, VASP's r²SCAN levels on the same structures differed by 0.02 eV on average (0.8% of the first layer's HSE06 gap).", "notes": ["In HSE06's charge 0 the H is no atom or hydride, but still a proton on an anion, and each electron beyond charge +1 lies on the stack's own atoms beside it.", "In HSE06 the valence band of amorphous Al₂O₃ reaches into the gap of orthorhombic HfO₂, to 0.32 eV, so a level or a Fermi level under that lies in that band.", "In HSE06 the conduction band of amorphous Al₂O₃ reaches into the gap of orthorhombic HfO₂, to 5.76 eV, so a level or a Fermi level over that lies in that band."], "conventions": "Edges, levels and orbitals count from each functional's own valence edge of orthorhombic HfO₂, where that layer comes nearest to the defect. A formation energy has the Fermi level there, and exchanges atoms with H₂ molecules. Atoms keep their numbers in the clean stack. The near atoms' places count from the defect's centre, with z across the layers. Each is at its periodic image nearest that, so a bond may cross the cell's edge. An IAO charge is an atom's charge in our DFT code's intrinsic atomic orbitals. A distortion includes any shift of whole layers against each other, which so small a cell can exaggerate.", "band_edges_eV": {"HSE06": {"orthorhombic HfO₂": {"valence": 0.0, "conduction": 6.03}, "amorphous Al₂O₃": {"valence": 0.32, "conduction": 5.76}}, "HISS": {"orthorhombic HfO₂": {"valence": 0.0, "conduction": 6.91}, "amorphous Al₂O₃": {"valence": 0.32, "conduction": 6.83}}, "TASK": {"orthorhombic HfO₂": {"valence": 0.0, "conduction": 5.81}, "amorphous Al₂O₃": {"valence": 0.42, "conduction": 6.54}}, "r²SCAN": {"orthorhombic HfO₂": {"valence": 0.0, "conduction": 4.89}, "amorphous Al₂O₃": {"valence": 0.39, "conduction": 4.76}}, "G₀W₀ from HSE06, in the bulk crystal, on HSE06's scale, with no like correction to the defect's levels": {"known_error": "G₀W₀'s edges aren't shown to be better than the hybrids'. It has no vertex terms or vibrations, its gap of Si is 1.41 eV, or 26% over the 1.12 measured at room temperature, and a start from r²SCAN made seven crystals' gaps 6 to 15% narrower.", "orthorhombic HfO₂": {"valence": -0.82, "conduction": 6.08}}}, "lowest held charges as the Fermi level rises through the gap of orthorhombic HfO₂": {"HSE06": ["+1", "−1"], "HISS": ["+1", "−1"], "TASK": ["+1", "−1"], "r²SCAN": ["+1", "−1"]}, "charge_transition_levels": [{"charges": "+1/0", "eV": {"HSE06": 5.46, "HISS": 6.25, "TASK": 5.08, "r²SCAN": 4.58}, "against orthorhombic HfO₂": {"in the gap": ["HSE06", "HISS", "TASK", "r²SCAN"]}, "in_HSE06": {"both_charges_can_be_the_lowest": false, "mass_weighted_distortion_angstrom_root_u": 8.2, "note": "The two charges differ in their bonds, so the distortion and any relaxation energy include that rebonding, which may have a barrier.", "from the edges of orthorhombic HfO₂, eV": {"over_valence": 5.46, "under_conduction": 0.57}, "from the edges of amorphous Al₂O₃, eV": {"over_valence": 5.14, "under_conduction": 0.3}, "at the fixed atoms of charge 0": {"vertical_level_eV": 3.9, "relaxation_energy_eV": 1.56}, "eV in a cell of twice the area": 5.48}}, {"charges": "+1/−1", "eV": {"HSE06": 4.03, "HISS": 4.67, "TASK": 3.42, "r²SCAN": 3.18}, "against orthorhombic HfO₂": {"in the gap": ["HSE06", "HISS", "TASK", "r²SCAN"]}, "in_HSE06": {"both_charges_can_be_the_lowest": true, "mass_weighted_distortion_angstrom_root_u": 11.0, "note": "The two charges differ in their bonds, so the distortion and any relaxation energy include that rebonding, which may have a barrier.", "from the edges of orthorhombic HfO₂, eV": {"over_valence": 4.03, "under_conduction": 2.0}, "from the edges of amorphous Al₂O₃, eV": {"over_valence": 3.71, "under_conduction": 1.73}, "eV in a cell of twice the area": 4.02}}, {"charges": "0/−1", "eV": {"HSE06": 2.6, "HISS": 3.08, "TASK": 1.77, "r²SCAN": 1.78}, "against orthorhombic HfO₂": {"in the gap": ["HSE06", "HISS", "TASK", "r²SCAN"]}, "in_HSE06": {"both_charges_can_be_the_lowest": false, "mass_weighted_distortion_angstrom_root_u": 10.1, "note": "The two charges differ in their bonds, so the distortion and any relaxation energy include that rebonding, which may have a barrier.", "from the edges of orthorhombic HfO₂, eV": {"over_valence": 2.6, "under_conduction": 3.43}, "from the edges of amorphous Al₂O₃, eV": {"over_valence": 2.28, "under_conduction": 3.15}, "at the fixed atoms of charge 0": {"vertical_level_eV": 6.06, "relaxation_energy_eV": 3.45}, "at the fixed atoms of charge −1": {"vertical_level_eV": 0.68, "relaxation_energy_eV": 1.92}, "eV in a cell of twice the area": 2.56}}], "U = E(q+1) + E(q−1) − 2E(q), in eV, by q": {"0": {"HSE06": -2.85, "HISS": -3.17, "TASK": -3.31, "r²SCAN": -2.8}}, "charge_states": [{"charge": "+1", "formation_energy_eV": {"HSE06": -2.95, "HISS": -3.57, "r²SCAN": -2.1}, "in_HSE06": {"net_spin_moment_mu_B": 0, "atoms": [{"atom": "H286", "bonds_angstrom": {"O99": 1.008, "Hf43": 2.216}, "bond_angles_degrees": [89.6], "iao_charge": 0.35}], "new_bonds_angstrom": {"Hf43–H286": 2.22, "O99–H286": 1.01}, "largest_move_of_a_host_atom_angstrom": {"within 5 Å": 0.2, "beyond": 0.14}, "included_correction_for_periodic_images_eV": 0.05, "near_atoms_angstrom": {"O130": [0.84, 0.34, -0.58], "O137": [-0.04, -1.72, 0.67], "H286": [0.0, -1.87, -0.81], "O149": [-0.72, 1.22, 1.55], "Hf38": [-0.51, 0.16, -2.23], "Hf47": [2.0, -1.08, 0.38], "Hf42": [0.59, 2.31, 0.12], "Al180": [-0.31, -0.72, 2.26], "O107": [-1.16, 1.84, -1.1], "O115": [-2.34, -0.48, -0.93], "O99": [-0.42, -1.97, -1.72], "O253": [1.45, -0.27, 2.22], "Hf49": [-2.54, 1.01, 0.51], "O265": [-2.12, -0.89, 1.83], "Hf43": [-1.98, -2.26, 0.12], "O82": [1.28, 0.02, -3.13], "O227": [2.49, 2.13, 1.1]}}, "change of HSE06's formation energy in a cell of twice the area, eV": 0.0, "higher_forms_without_the_electronic_search": {"HSE06": [{"eV_higher": 0.12, "net_spin_moment_mu_B": 0, "new_bonds_angstrom": {"O149–H286": 1.01}, "broken_bonds_angstrom": {"O149–Al180": 2.65}}], "r²SCAN": [{"eV_higher": 0.08, "net_spin_moment_mu_B": 0, "new_bonds_angstrom": {"Hf43–H286": 2.14, "O137–H286": 1.05}}, {"eV_higher": 0.11, "net_spin_moment_mu_B": 0, "new_bonds_angstrom": {"Hf47–H286": 2.17, "O137–H286": 1.03}}, {"eV_higher": 0.35, "net_spin_moment_mu_B": 0, "new_bonds_angstrom": {"Hf31–H286": 2.31, "Hf38–H286": 2.28, "O130–H286": 0.98}}]}}, {"charge": "0", "formation_energy_eV": {"HSE06": 2.5, "HISS": 2.68, "r²SCAN": 2.48}, "in_HSE06": {"net_spin_moment_mu_B": 1, "atoms": [{"atom": "H286", "bonds_angstrom": {"O130": 1.002, "Hf38": 2.314}, "bond_angles_degrees": [79.2], "iao_charge": 0.32}], "new_bonds_angstrom": {"Hf38–H286": 2.31, "O130–H286": 1.0}, "largest_move_of_a_host_atom_angstrom": {"within 5 Å": 0.26, "beyond": 0.13}, "hirshfeld_spins": {"Hf49": 0.22, "Hf38": 0.19, "Hf43": 0.12, "O115": 0.07}, "hyperfine_couplings_MHz": [{"atom": "O130", "isotope": "O-17", "isotropic": -36.8, "principal_values": [-53.7, -28.5, -28.1]}, {"atom": "H286", "isotope": "H-1", "isotropic": 8.9, "principal_values": [-9.4, -3.6, 39.7]}, {"atom": "O115", "isotope": "O-17", "isotropic": -19.7, "principal_values": [-37.7, -10.8, -10.6]}, {"atom": "Hf43", "isotope": "Hf-177", "isotropic": -14.5, "principal_values": [-18.8, -17.0, -7.6]}], "localised_orbitals": [{"eV": 4.3, "spin": "up", "filling": 1.0, "share_on_the_near_atoms": 0.86, "largest_shares": {"H286": 0.18, "Hf49": 0.15, "Hf38": 0.13, "O115": 0.09}}, {"eV": 5.81, "spin": "down", "filling": 0.0, "share_on_the_near_atoms": 0.72, "largest_shares": {"Hf38": 0.13, "Hf49": 0.12, "H286": 0.12, "Hf43": 0.09}}], "included_correction_for_periodic_images_eV": 0.0, "near_atoms_angstrom": {"H286": [0.0, 0.0, 0.0], "O130": [0.84, 0.35, -0.43], "O137": [0.06, -1.74, 0.8], "O149": [-0.63, 1.38, 1.62], "Hf38": [-0.64, 0.05, -2.22], "O107": [-1.14, 1.83, -1.09], "Hf47": [2.05, -1.19, 0.45], "Al180": [-0.25, -0.8, 2.35], "Hf42": [0.6, 2.44, 0.16], "O99": [-0.57, -1.96, -1.75], "Hf49": [-2.46, 0.98, 0.49], "O253": [1.5, -0.31, 2.29], "Hf43": [-1.81, -2.12, -0.01], "O265": [-2.05, -0.79, 1.81], "O115": [-2.62, -0.45, -1.05], "O82": [1.22, 0.01, -3.05], "O227": [2.5, 2.16, 1.13]}}, "change of HSE06's formation energy in a cell of twice the area, eV": 0.02, "higher_forms_without_the_electronic_search": {"HSE06": [{"eV_higher": 0.13, "net_spin_moment_mu_B": 1, "new_bonds_angstrom": {"Hf43–H286": 2.21, "Hf48–H286": 2.41}}], "r²SCAN": [{"eV_higher": 0.07, "net_spin_moment_mu_B": 1, "new_bonds_angstrom": {"Hf38–H286": 2.47, "O137–H286": 1.01}}]}}, {"charge": "−1", "formation_energy_eV": {"HSE06": 5.11, "HISS": 5.76, "r²SCAN": 4.26}, "in_HSE06": {"net_spin_moment_mu_B": 0, "atoms": [{"atom": "H286", "bonds_angstrom": {"Hf48": 1.955, "Hf43": 1.973}, "bond_angles_degrees": [118.0], "iao_charge": -0.25}, {"atom": "Hf43", "bonds_angstrom": {"H286": 1.973, "O137": 2.032, "O128": 2.067, "O143": 2.079, "O99": 2.093, "O104": 2.248, "O115": 2.256}, "iao_charge": 1.48, "iao_charge_in_the_clean_stack": 1.55}, {"atom": "O265", "bonds_angstrom": {"Al188": 1.838, "Al180": 1.897, "Al161": 2.075, "Hf49": 2.296}, "bond_angles_degrees": [82.8, 84.1, 103.7, 104.7, 119.7, 145.3], "iao_charge": -0.86, "iao_charge_in_the_clean_stack": -0.84}], "new_bonds_angstrom": {"Hf43–H286": 1.97, "Hf48–H286": 1.95, "Al161–O265": 2.08}, "broken_bonds_angstrom": {"Hf43–O265": 3.15}, "largest_move_of_a_host_atom_angstrom": {"within 5 Å": 0.6, "beyond": 0.17}, "localised_orbitals": [{"eV": 1.21, "spin": "both", "filling": 1.0, "share_on_the_near_atoms": 0.85, "largest_shares": {"H286": 0.36, "O137": 0.18, "O128": 0.08, "O145": 0.08}}], "included_correction_for_periodic_images_eV": 0.05, "near_atoms_angstrom": {"O130": [0.97, 0.47, -0.67], "O137": [-0.13, -1.35, 0.73], "O149": [-0.66, 1.37, 1.55], "Hf38": [-0.54, 0.06, -2.14], "Hf47": [1.93, -1.04, 0.36], "O107": [-1.16, 1.83, -1.09], "Al180": [-0.26, -0.61, 2.35], "Hf42": [0.59, 2.42, 0.11], "O115": [-2.33, -0.48, -0.88], "O253": [1.52, -0.22, 2.23], "O99": [-0.52, -2.04, -1.76], "Hf49": [-2.51, 1.04, 0.54], "Hf43": [-1.64, -2.46, -0.05], "O265": [-2.14, -0.41, 2.28], "O82": [1.24, -0.04, -3.13], "O227": [2.51, 2.21, 1.09], "H286": [-0.3, -3.63, 0.8], "Al161": [-1.73, 1.32, 3.36], "O143": [-3.32, -2.46, 1.17], "O104": [-3.46, -2.78, -1.34], "Al188": [-3.76, -1.25, 2.5], "O128": [-1.8, -4.46, -0.54], "Hf48": [-0.54, -5.56, 0.65]}}, "change of HSE06's formation energy in a cell of twice the area, eV": -0.02, "higher_forms_without_the_electronic_search": {"r²SCAN": [{"eV_higher": 0.3, "net_spin_moment_mu_B": 0, "new_bonds_angstrom": {"Hf38–H286": 2.03, "Hf43–H286": 2.11, "Hf49–H286": 1.97, "O131–Al165": 2.13, "O149–Al157": 2.26}, "broken_bonds_angstrom": {"O149–Al180": 2.68}}, {"eV_higher": 0.41, "net_spin_moment_mu_B": 0, "new_bonds_angstrom": {"Hf22–O82": 2.62, "Hf32–H286": 1.96, "Hf38–H286": 1.9}}, {"eV_higher": 0.87, "net_spin_moment_mu_B": 0, "new_bonds_angstrom": {"Hf42–H286": 2.0, "Hf47–H286": 1.88, "Al192–O253": 2.04, "Al200–H286": 1.79}}, {"eV_higher": 0.92, "net_spin_moment_mu_B": 0, "new_bonds_angstrom": {"Hf43–H286": 1.81, "Hf49–H286": 1.8, "Al161–O265": 1.91}, "broken_bonds_angstrom": {"Hf43–O265": 3.39, "Hf49–O265": 2.9}}]}}], "charges_tried_and_not_held": {"r²SCAN": {"−2": "an electron lay in the stack's own empty states, wholly or in part"}}, "agreement_of_the_functionals": {"formation_energies_of_one_sign": "3 of 3"}, "run_times": ["r²SCAN relaxation in our DFT code (285 atoms): 126 s on 16 vCPUs (AMD EPYC).", "search of the defect's forms with the learned potential PET-MAD, 2 runs (286 atoms): 362 to 407 s each on 16 vCPUs (AMD EPYC).", "r²SCAN single point with a search for lower states in our DFT code (285 atoms): 285 s on 16 vCPUs (AMD EPYC).", "r²SCAN rough single points on the proposed forms in our DFT code, 8 runs (286 atoms): 79 to 319 s each on 16 vCPUs (AMD EPYC 9755, Intel Xeon 6975P-C).", "r²SCAN relaxation in our DFT code, 26 runs (285 to 286 atoms): 13 to 43 s each on one H100.", "relaxations with a learned potential, and not DFT, 6 runs (286 atoms): 10 to 25 s each on one shared H100.", "r²SCAN single point with a search for lower states in our DFT code, 4 runs (286 atoms): 17 to 19 s each on one H100.", "HSE06 relaxation in our DFT code (285 atoms): 463 s on 32 vCPUs (AMD EPYC).", "HSE06 single point with a search for lower states in our DFT code (285 atoms): 61 s on one H200.", "HSE06 relaxation in our DFT code, 9 runs (286 to 571 atoms): 19 to 142 s each on one H100.", "HSE06 single point with a search for lower states in our DFT code, 6 runs (286 atoms): 58 to 159 s each on one H100.", "HISS single point with a search for lower states in our DFT code, 3 runs (286 atoms): 73 to 78 s each on one H100.", "HISS single point with a search for lower states in our DFT code (285 atoms): 80 s on one H200.", "TASK single point with a search for lower states in our DFT code, 3 runs (286 atoms): 18 to 20 s each on one H100.", "TASK single point with a search for lower states in our DFT code (285 atoms): 379 s on 16 vCPUs (AMD EPYC)."]}